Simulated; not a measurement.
{"formula": "C8H5NiS3Se2", "space_group": "P2_1", "property": "effective masses", "method": {"name": "r²SCAN+rVV10 without spin–orbit coupling or phonons, as the bare bands' conductivity masses, averaged over each edge's carriers at 300 K", "program": "The DFT code and BoltzTraP2 26.3.1"}, "notes": ["A carrier's mass is the harmonic mean over directions.", "The distance to the next band is the least at one k-point, among the states within 0.1 eV of the edge.", "The moments are held in their order, which a real crystal may have lost at 300 K. Another order, even of nearly the same energy, can halve or double a heavy mass.", "The remaining notes are on the crystal's structure and ground state.", "Without a U, the gap in r²SCAN+rVV10 of a compound with moments on an open d shell can be several times too narrow.", "r²SCAN+rVV10 can choose the wrong magnetic order, or give one to a crystal that really has none."], "caution": "Some of these results are doubtful; see the notes after them.", "values": {"electron_mass_mₑ": 13, "electron_masses_by_direction_mₑ": {"at 10° from [101]": 8.4, "along b": 16, "at 26° from [10−1]": 19}, "electron_density_of_states_mass_mₑ": 9.4, "effective_density_of_conduction_states_at_300_K_per_cm3": 7.2e+20, "distance_to_the_next_conduction_band_of_its_spin_eV": 0.0, "hole_mass_mₑ": 6.2, "hole_masses_by_direction_mₑ": {"along [101]": 3.1, "along b": 8.3, "at 21° from a": 24}, "hole_density_of_states_mass_mₑ": 5.0, "effective_density_of_valence_states_at_300_K_per_cm3": 2.8e+20, "distance_to_the_next_valence_band_of_its_spin_eV": 0.0}, "structure": {"cell": {"a": 5.935, "b": 7.896, "c": 11.787, "beta": 98.74}, "sites": [["Ni", "2a", 0.0366, 0.0028, 0.2683], ["C", "2a", 0.0409, 0.67, 0.872], ["C", "2a", -0.0085, 0.8794, 0.1101], ["C", "2a", 0.1052, 0.0394, 0.1016], ["C", "2a", 0.1694, 0.0329, 0.5382], ["C", "2a", 0.2249, 0.4123, 0.8593], ["C", "2a", 0.2414, 0.5911, 0.8431], ["C", "2a", 0.3588, 0.9587, 0.5075], ["C", "2a", 0.444, 0.9867, 0.7302], ["H", "2a", -0.0011, 0.3035, 0.1328], ["H", "2a", 0.0633, 0.7564, 0.0974], ["H", "2a", 0.2731, 0.0556, 0.0783], ["H", "2a", 0.3512, 0.3188, 0.8459], ["H", "2a", 0.383, 0.6568, 0.8153], ["Se", "2a", 0.0861, 0.5846, 0.5699], ["Se", "2a", 0.3718, 0.8998, 0.3547], ["S", "2a", 0.1733, 0.0644, 0.6836], ["S", "2a", 0.4254, 0.4097, 0.3811], ["S", "2a", 0.4332, 0.4914, 0.1335]], "relaxed_in": "r²SCAN+rVV10", "starting_structure": "a measured one from the Crystallography Open Database"}, "ground_state": {"method": "r²SCAN+rVV10", "program": "dft", "energy_above_hull_meV_per_atom": 309, "magnetic_order": "antiferromagnetic"}, "notes_on_the_results": {"notes": ["The gap of these bands, 0.58 eV, is well under HSE06's, 1.42, but HSE06 can overstate the gaps of such compounds, so either may be the nearer.", "The real crystal may be a metal, without these band edges.", "The magnetic cell is twice as large as the crystal's primitive cell. That folds the bands, so the next band can be the same one, brought from another wavevector."], "on_the_method": {"known_error": "We have no test on magnets or on crystals of molecules or on bands as narrow as its electrons' and holes', whose masses depend strongly on the functional, and whose real carriers often hop as small polarons."}}, "run_times": {"this_property": ["r²SCAN+rVV10 single point with band energies, 6 runs (76 atoms, 42 k-points, spin-polarised): from 2.1 min (bands at 1 k-point) to 21 min (bands at 320 k-points) on 16 vCPUs, summing to 54 min.", "BoltzTraP2, band interpolation and Boltzmann transport (76 atoms, 12 bands, 255 irreducible k-points): 5 s on 4 vCPUs (Intel Xeon).", "Together these used 14 vCPU-hours."]}}